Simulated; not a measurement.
{"formula": "Ti2MnFeIr2Al2", "space_group": "P-4m2", "property": "optical response and colour of a metal", "method": {"name": "r²SCAN", "program": "dft", "known_error": "In our tests on 21 metals, its reflectance near 633 nm missed the measured one by 4 percentage points in the median, but by 19 to 28 in copper, TiN and AuAl₂, and in an earlier test by 38 in VN."}, "notes": ["The spectrum is that of independent particles, without local fields or spin–orbit coupling. The free electrons' damping isn't calculated, but taken as 0.1 eV. The transitions between bands are smeared by 0.1 eV, and their lifetimes, which would smooth peaks and dips, are left out.", "A reflectance is a flat surface's at normal incidence, and the colour is that of its mirror reflection in daylight. They and ε are means over polarisations. The film is free-standing and has that mean ε, and the sunlight is AM1.5G. The sphere is far smaller than the wavelength, and a value for a range is a mean over photon energy. The dip is the lowest clear local minimum from 390 to 750 nm, and its place is only rough.", "These are the figures of the magnetic order that is given, and can change much with that order. The plasma energy and colour can be far off if the moments are false.", "The lowest plasmon is taken as the first energy at which ε₁ rises through zero with an ε₂ under 2, or under 5 if that zero is sharp. The strongest peak of energy loss can lie far higher. Over 8 eV ε₁ often grazes zero, so the plasmon can be many eV wide, and another zero could have counted. Its energy hasn't been tested against measurement.", "The remaining notes are on the crystal's structure and ground state.", "r²SCAN puts the magnetic metals Cr, Fe and Co too low in energy beside many of their compounds, so one that has been made can seem unstable, most of all where that element is among its competing phases.", "r²SCAN can give a metal moments that are too large, or that the real one lacks, and can choose the wrong order."], "structure": {"cell": {"a": 4.242, "c": 6.193}, "sites": [["Ti", "2g", 0, 0.5, 0.2629], ["Mn", "1a", 0, 0, 0], ["Fe", "1c", 0.5, 0.5, 0.5], ["Ir", "1b", 0.5, 0.5, 0], ["Ir", "1d", 0, 0, 0.5], ["Al", "2g", 0, 0.5, 0.7423]], "relaxed_in": "r²SCAN", "starting_structure": "a calculated one from the Open Quantum Materials Database"}, "values": {"unscreened_plasma_energy_of_free_electrons_eV": 3.01, "least_unscreened_plasma_energy_over_polarisations_eV": 2.84, "polarisation_of_plasmon_and_onset": "along c", "lowest_plasmon_eV": 19.1, "interband_onset_eV": null, "reflectance_percent": {"450 nm": 47, "550 nm": 46, "633 nm": 46, "650 nm": 47}, "permittivity_at_633_nm": {"ε1": 9.7, "ε2": 18}, "dip_in_reflectance": {"wavelength_nm": 490, "reflectance_percent": 44}, "interband_ε2": {"0.5 eV": 40, "0.75 eV": 40, "1 eV": 26, "1.25 eV": 19, "1.5 eV": 17, "2 eV": 18, "3 eV": 23, "5 eV": 11}, "colour_CIELAB": {"L*": 73, "a*": 2, "b*": -1, "C*": 2}, "sunlight_absorbed_by_an_opaque_piece_percent": 50, "daylight_through_a_10_nm_film_percent": 25, "width_of_hyperbolic_range_eV": 0.0, "absorption_of_a_small_sphere_in_water_um2_per_um3": {"400 to 700 nm": 9.2, "700 to 1350 nm": 5.5}, "mean_interband_ε2_from_800_to_2500_nm": 28}, "ground_state": {"method": "r²SCAN", "program": "dft", "energy_above_hull_meV_per_atom": 18, "magnetic_order": "ferrimagnetic"}, "notes_on_the_results": {"notes": ["The free electrons' plasma energy is 3.01 eV (2.8 across c and 3.3 along c). The plasmon is given for light polarised along c, where the crystal conducts best. That polarisation's ε₁ first rises through zero at 0.49 eV, but with an ε₂ of 54 that is too damped to count as a plasmon. The lowest zero that is sharp, or has little loss, is the plasmon at 19.10 eV.", "Up to 8 eV, the mean ε₂ of the transitions between bands has a local peak of 24 at 3.1 eV. For light polarised along c, the ε₂ of the transitions between bands is already over 1 at 0.3 eV, the lowest energy that is looked at, so no onset is given. A clear window, in which it stays under 1 just above the plasmon, is looked for only where the plasmon lies under 5 eV.", "At 633 nm, depending on the polarisation, it reflects 49% across c and 42% along c, a contrast of 6 points by the unrounded values.", "The absorption of a small sphere of it in water has no strong, clear peak between 0.5 and 5 eV, but rises to 47 μm² per μm³ by 5 eV. The sphere's plasmon needs ε₁ near −3.5 and a small ε₂.", "From 0.69 eV to 1.22 eV, ε₁ is negative for one polarisation and positive for another, and that is the widest of several such stretches. But to count as hyperbolic it has to be larger in size than ε₂ in both, and no such range is 0.05 eV wide. Within that stretch it comes nearest at 1.08 eV, where ε is 5.5 + 23i across c and −5.3 + 22i along c."]}, "run_times": {"this_property": ["r²SCAN single point with independent-particle optics (8 atoms, 810 k-points, 405-point k-mesh for the optics, 115 bands, k·p interpolation between the k-points, spin-polarised): 2.5 min on 4 vCPUs (AMD EPYC)."]}}